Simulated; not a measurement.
{"property": "adsorption energy", "adsorbate": "MoO2Cl2", "adsorbate_name": "dichlorodioxomolybdenum", "adsorbate_formula": "Cl2MoO2", "surface": "bare Rh(111)", "series": ["Adsorption of compounds of Mo on bare Rh(111), changing the ligands", "Adsorption of MoO2Cl2 on the close-packed faces of bare metals, changing the metal"], "definition": "The energy of the slab with one adsorbate, less those of the relaxed clean slab and the free adsorbate, so that a negative one means binding. It has no zero-point, thermal or spin–orbit term.", "method": "Plane-wave PAW DFT, with a dipole correction and Gaussian smearing of 0.2 eV, extrapolated to none. r²SCAN+rVV10 relaxed the slabs at a cutoff of 570 eV with a shifted 2×2 mesh, and their energies are single points with a Γ-centred 3×3 mesh. rev-vdW-DF2 and vdW-DF2 each relaxed the lowest structure and its references again, with no search of its own (so a looser form may be lower in it) and with the slab scaled to its own lattice, at 510 eV (570 for vdW-DF2). The free adsorbate is in a box, at Γ with 0.01 eV of smearing. The DFT code's cutoffs are the middle of a smooth edge, and its single points have its search for lower electronic states. The slab's runs have no spin, though r²SCAN+rVV10 would lower the clean one's free energy at this smearing by 0.10 eV by making it magnetic, which is probably an artefact.", "slab": "The slab was cut from the bulk crystal, with 4 atomic layers. The lowest 2 are held at the bulk's places. Its cell has 64 Rh, and one adsorbate on one side, which is 1.01 per nm².", "search": "The learned potential PET-MAD with D3 and another learned potential proposed poses from 208 starts and 48 further moves. DFT took a few steps in 20 trials, and went on to relax 6. The search was for the whole molecule, and didn't look for its reactions, whose products may lie much lower. Whichever whole structure was lowest was relaxed further, with a tolerance of 0.005 eV/Å, and 1 that then reacted was dropped, with any similar ones. Starts were put in contact, so a barrier may lie between the gas and a structure here.", "known_errors": "Against 16 measured energies of NH₃ and small organic molecules on Cu, Ag, Au and Pt, r²SCAN+rVV10 failed our check. It missed them by 0.22 eV on average (31% of their mean), always binding too strongly, and changes between like cases by 0.22 eV (42%). The other methods' errors in the energies were 11% in rev-vdW-DF2, 34% in vdW-DF2 and 55% in RPBE (4 cases). None of those adsorbates had Cl or Mo. Against the RPA on its own structures, on Cu, Ru, Mo and TiN, r²SCAN+rVV10 bound molecules more strongly by 0.42 eV on average (44%, in 38 cases), and atoms and radicals by 0.45 eV (12%, in 17). rev-vdW-DF2 did so by 21% and 13%. In 70 random cases, two searches that were at least as thorough as this one differed by over 0.05 eV in five (by up to 1.2 eV, or about 50%), and in a sixth only one of them found a minimum with the molecule whole. So a lower structure is missed in a few per cent or more. In 25 cases, 1.3 to 2 times the area moved the energy by 0.02 eV on average (1%), and 0.19 at most. On ten metallic faces two more held layers moved CO's and O's energies by 0.06 eV on average (2%), and by 0.13 at most.", "doubts": ["Some of these results are doubtful; see the notes after them."], "adsorption_energy_eV": {"r²SCAN+rVV10": -2.3, "rev-vdW-DF2": -1.84, "vdW-DF2": null}, "why_null": {"vdW-DF2": "It didn't keep this form in that functional. It is split into ClMoO2 (bonded to the surface's Rh) and Cl (bonded to the surface's Rh). Within the adsorbate 1 Mo–Cl bond opened."}, "agreement": "The 2 functionals agree on the sign. They span 0.46 eV, or 20% of r²SCAN+rVV10's value.", "lower_product_from_another_start": {"about": "So in r²SCAN+rVV10 the whole adsorbate is at best metastable. The barrier to this wasn't calculated and may be high, and other products may lie lower.", "binding": "It is split into ClMoO2 (bonded to the surface's Rh) and Cl (bonded to the surface's Rh). Within the adsorbate 1 Mo–Cl bond opened.", "energy_from_the_same_zero_eV": {"r²SCAN+rVV10": -3.25, "rev-vdW-DF2": -2.72, "vdW-DF2": -1.78}}, "in_r²SCAN+rVV10": {"geometry": {"about": "A bond here is a distance within 0.4 Å of the sum of two covalent radii, or 0.3 Å with H.", "binding": "Its Mo is bonded to 2 Rh of the surface; 1 of its Cl is bonded to 2 Rh of the surface; 1 of its O is bonded to 2 Rh of the surface.", "bonds_to_the_surface": {"adsorbate Mo (which had bonds to 2 Cl and 2 O) to surface Rh": {"ang": [2.42, 3.31], "bond_index_ICOBI": [0.82, null]}, "adsorbate Cl (which had bonds to 1 Mo) to surface Rh": {"ang": [2.38, 2.58], "bond_index_ICOBI": [0.3, 0.19]}, "adsorbate O (which had bonds to 1 Mo) to surface Rh": {"ang": [2.1, 2.15], "bond_index_ICOBI": [0.3, 0.27]}}, "height_of_its_lowest_O_over_the_outermost_Rh_ang": 1.68, "its_most_changed_bonds_free_and_adsorbed_ang": {"Mo–Cl": [[2.249, 2.661], [2.249, 2.31]], "Mo–O": [[1.675, 1.868], [1.675, 1.677]]}, "largest_move_in_the_slab_but_for_H_ang": {"Rh": 0.08}, "shortest_distance_to_its_periodic_images_ang": 6.41}, "parts_of_the_energy_eV": {"straining_the_slab": 0.16, "straining_the_adsorbate": 2.84, "between_its_periodic_images_without_the_slab": 0.0, "joining_the_two_in_those_shapes": -5.3}, "rVV10's_term_within_the_whole_eV": -0.65, "bader_charges_e": {"net_on_the_adsorbate's_atoms": -0.58, "at_its_closest_bonds_before_and_after": {"adsorbate O (which had bonds to 1 Mo)": [-0.75, -0.94], "adsorbate Cl (which had bonds to 1 Mo)": [-0.48, -0.47], "adsorbate Mo (which had bonds to 2 Cl and 2 O)": [2.46, 2.11], "surface Rh": [-0.06, -0.22]}}, "dipole_of_the_free_adsorbate_debye": 1.22, "work_function_clean_and_covered_eV": [5.23, 5.77], "d_band_centre_of_the_clean_site_from_the_fermi_level_eV": {"Rh": -1.91}, "vibrations": {"about": "Harmonic and unscaled. The slab is fixed but for atoms bonded to the adsorbate (unless 6.5 or more times as heavy as their partner), so some modes are partly the slab's. The zero-point change is with all of it fixed. The adsorbed list has only modes with over 12% of their kinetic energy on the adsorbate. Modes against the surface are rough, and those under 100 cm⁻¹ aren't listed.", "free_per_cm": [1036, 1007, 458, 440, 344, 240, 207, 177, 117], "adsorbed_per_cm": [991, 592, 377, 370, 289, 266, 231, 200, 184, 174, 160, 152, 149, 148, 131, 121, 109], "change_of_zero_point_energy_on_adsorption_eV": -0.01}, "structure": {"about": "In Å, from the slab's nearest atom, with z along the outward normal.", "cell_ang": [[10.714, 0.0, 0.0], [-5.357, 9.279, 0.0], [0.0, 0.0, 27.0]], "adsorbate": ["Mo 0.47 -2.23 2.21", "O -0.85 -1.05 1.62", "O 1.60 -1.40 3.12", "Cl 1.52 -4.67 2.06", "Cl -0.98 -3.45 3.53"], "nearest_atoms_of_the_slab": ["Rh 0.00 0.00 0.00", "Rh -1.38 -2.30 -0.05", "Rh 2.70 -4.63 -0.01", "Rh 1.38 -2.34 -0.04", "Rh -0.02 -4.64 -0.01", "Rh -2.74 0.03 -0.09", "Rh 1.32 -6.99 -0.10", "Rh 2.69 0.01 -0.07", "Rh -1.33 2.33 -0.08", "Rh -4.04 -2.32 -0.08"]}}, "as_the_other_functionals_relaxed_it": {"rev-vdW-DF2": {"lattice_longer_by_percent": 0.6, "bond_from_its_Mo_to_Rh_ang": 2.46}}, "orbital_levels_from_the_vacuum_eV": {"about": "An empty level within 1.2 eV of the vacuum is left out.", "r²SCAN+rVV10": {"free_adsorbate": {"highest_filled": -8.68, "lowest_empty": -4.51}}}, "notes_on_the_results": {"doubts": ["It counts as whole, but has 1 Mo–Cl bond stretched by over 18%, and so has gone part of the way to a reaction."]}, "runs_below": "They are those on the slab with its adsorbate, and any that ran out of memory. The references' had like inputs, and are left out with their warnings. The first steps were stopped after six on purpose, which the DFT code can call a failure.", "run_times": ["relaxations with a learned potential, and not DFT (69 atoms): 31 s on one shared H100.", "search for poses with the learned potential PET-MAD-S 1.6.0 and D3 (69 atoms): 735 s on 16 vCPUs (Intel Xeon).", "r²SCAN+rVV10 first steps from several poses in the DFT code, 6 runs (69 atoms): 303 to 1,094 s each on 8 vCPUs (AMD EPYC, Intel Xeon).", "r²SCAN+rVV10 relaxation, 7 runs (69 atoms): 70 to 573 s each on 8 vCPUs (AMD EPYC, Intel Xeon).", "r²SCAN+rVV10 forces at displaced structures, for vibrations, in the DFT code, 2 runs (69 atoms): 3,125 to 3,155 s each on 8 vCPUs (AMD EPYC).", "run in the DFT code that needed more memory, 2 runs: 417 to 749 s each on 8 vCPUs (AMD EPYC, Intel Xeon).", "r²SCAN+rVV10 single point, 2 runs (69 atoms): 379 to 1,187 s each on 16 vCPUs (AMD EPYC, Intel Xeon).", "r²SCAN+rVV10 single point, 2 runs (69 atoms): 1,185 to 1,229 s each on 8 vCPUs (Intel Xeon).", "rev-vdW-DF2 relaxation, 2 runs (69 atoms): 114 to 151 s each on 8 vCPUs (AMD EPYC).", "rev-vdW-DF2 single point, 2 runs (69 atoms): 90 to 374 s each on 8 vCPUs (AMD EPYC, Intel Xeon).", "vdW-DF2 relaxation, 2 runs (69 atoms): 153 to 433 s each on 8 vCPUs (AMD EPYC).", "vdW-DF2 single point, 2 runs (69 atoms): 92 to 142 s each on 8 vCPUs (AMD EPYC)."]}